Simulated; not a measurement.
{"series": "RhCl(CO)2* + B* → Rh(CO)2* + BCl* on Rh(111)", "what_changes": "the layer that covers the face", "about": "These values are gathered from the members' own records, and the series may have further members that aren't given here. A pair of members is compared in the methods that have both. The methods disagree on it if two put it in opposite orders, each by more than any stated margin, and it's otherwise too close to tell if one is within that margin. Signs are counted likewise. A percentage is null where the mean size is within the margin. Agreement between methods doesn't show that they're right.", "quantities": [{"quantity": "the top above the reactants, in eV", "methods_and_checks": ["Plane-wave PAW DFT. rev-vdW-DF2 made the structures and vibrations, from starts that learned potentials proposed, and r²SCAN+rVV10, optB88-vdW and RPBE are single points on those structures. optB88-vdW is close kin to rev-vdW-DF2, so their agreement shows little. RPBE has no dispersion, so it binds large fragments too weakly, to the slab and to each other. A star marks what is adsorbed. Energies are electronic, with no zero-point energy unless they say so. PET-MAD ran with D3 dispersion. A covered cell keeps its whole layer, and no barrier to getting through that is counted. Against 15 barriers of small molecules on Ru, Rh, Ir and NiAl, derived from measurements (three are those of functionals that match molecular beams, one of them RPBE), the mean absolute error was 0.41 eV (46% of the mean size) in rev-vdW-DF2, 0.50 (55%) in r²SCAN+rVV10, 0.35 (39%) in optB88-vdW and 0.16 (18%) in RPBE. On average rev-vdW-DF2 put the 7 from the gas 0.56 eV (77%) too low, the 5 splittings on the surface 0.29 eV (31%) too low and the 3 recombinations 0.28 eV (22%) too high. In rev-vdW-DF2, 29 differences between them of over 0.2 eV (0.87 on average) were 58% off, and 86% had the right sign. So rev-vdW-DF2 missed our pass mark (0.2 eV and 25%, with differences under 50% off and 85% right in sign). RPBE met it. Trends between faces are barely tested. No measured case had a halogen, a precursor or a large ligand, or was on Mo or a silicide. That check is of clean faces. Among spectators only two values were checked, water's binding among O on Ru and CO's barrier to burning among O on Rh (with 0.44 of a layer, against the measured 0.5), and the mean absolute error was 0.18 eV (20% of the mean size) in rev-vdW-DF2, 0.33 (37%) in r²SCAN+rVV10, 0.18 (21%) in optB88-vdW and 0.27 (30%) in RPBE. These are too few for a pass."], "members": [{"member": "none", "rev-vdW-DF2": 0.4, "r²SCAN+rVV10": 0.54, "optB88-vdW": 0.36, "RPBE": 0.19}, {"member": "B*, 24 in the cell, or 23.8 a nm²", "note": "Its own record lists doubts. ", "r²SCAN+rVV10": 2.08, "optB88-vdW": 1.84, "RPBE": 2.21}]}]}